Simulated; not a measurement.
{"material": "amorphous SrTiO₃", "defect": "Ba in place of Sr", "method": "These results are calculated by density functional theory, in the hybrid HSE06 unless a key names another functional. The film is modelled by 6 periodic cells, with no surface, which were chosen from 8 for a low energy and a wide gap. First the learned potential PET-MAD-S 1.6 quenched them from the melt at about 60 K/ps, with springs to keep hot anions from pairing. r²SCAN then aged each by keeping whichever of over 100 local disturbances lowered it, and r²SCAN+rVV10 relaxed it to zero stress. Plain r²SCAN then relaxed its atoms once more. Each site is a random Sr atom of a cell. The film only relaxes about the defect, and isn't melted or annealed with it, so an impurity that was there during growth may be bonded otherwise. Our plane-wave PAW DFT code relaxed each charge at fixed volume and spin, first in r²SCAN (500 eV) from distorted starts and from the neighbouring charges' structures, and then in HSE06 (450 eV) from the best of those, at Γ. Spin–orbit coupling and zero-point motion are left out. Charged cells have Kumagai and Oba's correction, and vertical levels that of Gake et al., both in our own code, with the film's dielectric constants from perturbation theory in r²SCAN, at Γ in one to three of its cells.", "known_error": "In our tests, mostly on vacancies, H and main-group guests in oxides and nitrides, a site's thermodynamic level in HSE06 moved by 0.05 eV in VASP at the same structures (root mean square), by 0.2 in a cell four times as large, and by 0.2 with 60% more starts, which moved a mean of six sites by 0.1. Most hardly moved, and a few by 1 eV or more. Those starts moved HSE06's vertical levels by 0.4 eV, and formation energies in both HSE06 and r²SCAN by 0.2, apart from two sites in Si₃N₄. Where we compared them, HSE06's gaps of such cells lay from about 1.5 eV under measured ones (SiO₂ and AlN) to about 1 over (Nb₂O₅), so whether a level near an edge is in a real film's gap isn't settled.", "check_against_measurements": "In HSE06, eleven vertical levels in amorphous oxides were 0.9 eV from measured absorption, photoemission and detrapping energies (root mean square), which misses our bar of 0.6, though an absorption also has the attraction that these leave out. The error in a change was 1.2 eV, against 2.1 for predicting none. HSE06's thermodynamic levels in two silicate glasses failed against redox potentials in melts: under 80% of pairs were in order, and changes were worse than predicting none. A melt compensates each charge and these cells don't, and the errors follow the defect's charge, by about 1 eV for each unit.", "definitions": "A level is the Fermi level at which two relaxed charges are equal in energy, whatever barrier lies between them. A vertical level keeps the atoms of its first charge, and has no attraction between electron and hole. Each method's edges are its own highest filled and lowest empty levels of the same cell with nothing added. They can be tail states, and they and the film's own traps can lie on the miscoordinated atoms that a fast quench leaves. U is the level at which a charge gains an electron less that at which it loses one. It is given only at sites where every carrier is on or beside the defect, and the spin on the Ba changes in both steps with no bond between anions made or broken, so its mean needn't be the difference of the mean levels. A carrier counts as spread if under about half of it lies in a sphere of 15 atoms' volume. So small a cell can't hold a shallow, hydrogen-like state. A state with no unpaired electron is spin-restricted. Each method has its own state of each charge, which is the lowest that it found, except that one with a spread carrier has to be 0.7 eV lower to count, and one with a carrier trapped elsewhere 0.5 eV. Charges that weren't tried can be lower, as the film itself can trap further carriers. A bond is any contact within 0.45 Å of the covalent radii's sum that no third atom bridges at over 80°. Formation energies have the Fermi level at the method's own valence edge, and exchange atoms with bcc Ba and fcc Sr. They leave out what the glass itself gained, where undoing the defect shows a gain. If the Ba held all the change, its formal valence would be the charge plus 2. An atom's spin or share is that in its Voronoi cell.", "charges_tried": ["+1", "0", "−1"], "site": "2 of 6", "place_angstrom": [1.92, 0.25, 5.49], "bonds_of_the_Sr_that_was_there_in_r2scan": "O at 2.38, O at 2.45, O at 2.51, O at 2.51, O at 2.54, O at 2.74 Å", "the_host_cells_atoms_by_number_of_bonds_in_r2scan": {"O": {"3": 7, "4": 38, "5": 17, "6": 1}, "Sr": {"6": 3, "7": 11, "8": 7}, "Ti": {"5": 13, "6": 8}}, "structure_before_relaxing_made_from_the_r2scan_host": {"lattice_angstrom": [[11.534, 0.091, -0.098], [0.096, 11.229, 0.126], [-0.103, 0.135, 11.488]], "positions_angstrom": {"O1": [8.38, 7.95, 10.13], "O2": [4.61, 2.37, 6.83], "O3": [7.2, 2.28, 3.67], "O4": [6.76, 10.89, 2.74], "O5": [7.69, 5.24, 9.97], "O6": [11.36, -0.36, 6.58], "O7": [10.7, 9.31, 10.95], "O8": [5.67, 4.85, 3.62], "O9": [4.94, 5.02, 6.46], "O10": [11.54, 4.86, 2.62], "O11": [4.14, 9.87, 1.78], "O12": [8.51, 5.2, 7.33], "O13": [3.15, 4.48, 2.19], "O14": [4.56, 5.57, 9.33], "O15": [10.23, 6.51, 8.68], "O16": [1.41, 1.75, 7.36], "O17": [5.02, 7.64, 6.05], "O18": [3.76, 7.0, 0.78], "O19": [5.46, 4.65, 0.82], "O20": [0.33, 8.1, 3.6], "O21": [6.53, 7.17, 8.21], "O22": [9.81, 6.85, 0.97], "O23": [11.4, 7.83, 6.53], "O24": [1.62, 9.09, 1.48], "O25": [8.96, 10.91, 8.82], "O26": [3.19, 9.41, 5.49], "O27": [11.47, 4.99, 6.57], "O28": [7.62, 8.98, 4.73], "O29": [4.01, 6.8, 3.72], "O30": [1.6, 4.91, 4.54], "O31": [1.08, 2.58, 1.64], "O32": [8.16, 2.4, 9.45], "O33": [10.43, 3.26, 4.6], "O34": [7.47, 1.26, 6.22], "O35": [4.3, 1.91, 1.58], "O36": [8.81, 4.68, 2.22], "O37": [8.95, 0.12, 3.73], "O38": [-1.6, 1.86, 7.68], "O39": [2.69, 11.01, 11.24], "O40": [9.75, 9.31, 2.16], "O41": [7.08, 6.46, 5.16], "O42": [8.62, 1.1, 1.15], "O43": [3.93, 11.09, 7.53], "O44": [9.85, 6.05, 4.87], "O45": [2.6, 3.55, 10.88], "O46": [1.91, 8.58, 10.61], "O47": [6.22, 7.1, 2.01], "O48": [0.29, 2.51, 9.98], "O49": [0.62, 5.16, 0.01], "O50": [7.99, 9.84, 0.37], "O51": [10.23, 3.5, 0.21], "O52": [2.38, 2.31, 4.07], "O53": [5.19, 2.52, 10.67], "O54": [3.86, 8.23, 8.31], "O55": [6.14, 9.72, 6.91], "O56": [5.38, 0.42, 4.87], "O57": [0.51, 10.89, 3.69], "O58": [8.76, 8.02, 7.04], "O59": [0.46, 11.06, 9.52], "O60": [2.68, 6.05, 7.46], "O61": [5.0, 9.24, 10.86], "O62": [0.21, 11.08, 0.99], "O63": [6.3, 0.81, 8.45], "Sr64": [5.18, 9.21, 3.76], "Sr65": [6.05, 3.64, 8.62], "Sr66": [8.41, 7.09, 3.1], "Sr67": [1.54, 6.69, 1.9], "Sr68": [2.83, 1.34, 9.32], "Sr69": [2.33, 0.44, 1.95], "Sr70": [2.2, 6.3, 9.93], "Sr71": [10.47, 1.81, 2.69], "Sr72": [7.65, 3.33, 0.41], "Sr73": [10.14, 9.52, 5.13], "Sr74": [10.64, 9.05, 8.55], "Sr75": [5.95, 6.85, 10.92], "Sr76": [9.91, 0.92, 10.69], "Sr77": [8.11, 4.1, 5.07], "Sr78": [2.45, 3.83, 6.55], "Sr79": [1.92, 7.34, 5.42], "Sr80": [4.8, 2.63, 3.85], "Sr81": [10.02, 4.0, 8.96], "Sr82": [5.58, 0.08, 0.41], "Sr83": [6.84, 9.65, 9.26], "Ti84": [10.31, 6.44, 6.81], "Ti85": [1.03, 10.15, 11.15], "Ti86": [4.27, 9.33, 6.96], "Ti87": [4.43, 6.47, 7.77], "Ti88": [-0.35, 4.73, 4.76], "Ti89": [0.15, 9.56, 2.52], "Ti90": [4.87, 5.97, 2.19], "Ti91": [7.12, 8.12, 6.22], "Ti92": [3.61, 8.89, 0.33], "Ti93": [4.18, 3.4, 11.87], "Ti94": [9.34, 8.48, 0.13], "Ti95": [5.41, 0.78, 6.79], "Ti96": [8.18, 6.44, 8.71], "Ti97": [11.46, 0.96, 7.76], "Ti98": [0.76, 3.48, 11.42], "Ti99": [7.25, 0.69, 4.36], "Ti100": [10.25, 5.04, 1.25], "Ti101": [8.2, 1.19, 8.06], "Ti102": [8.43, 10.74, 2.06], "Ti103": [5.31, 6.03, 5.0], "Ti104": [1.8, 3.7, 3.04], "Ba105": [1.92, 0.25, 5.49]}}, "gap_in_hse06_ev": 5.0, "gap_in_r2scan_ev": 3.65, "levels": [{"charges": "+1/0", "above_valence_edge_in_hse06_ev": 0.47, "below_conduction_edge_in_hse06_ev": 4.54, "above_valence_edge_in_r2scan_ev": -0.16, "notes_on_hse06": ["Here the spin changes on the atoms beside the Ba, and hardly on the Ba itself."]}, {"charges": "0/−1", "above_valence_edge_in_hse06_ev": 4.19, "below_conduction_edge_in_hse06_ev": 0.82, "above_valence_edge_in_r2scan_ev": 3.55, "notes_on_hse06": ["Here a carrier lies mainly on the film's atoms beyond the defect's first neighbours at charge −1, in a trap that the film has anyway or that the defect made."]}], "vertical_levels": [{"from_charge": "+1", "to_charge": "0", "above_valence_edge_in_hse06_ev": 2.1, "below_conduction_edge_in_hse06_ev": 2.9}], "states_in_hse06": [{"charge": "+1", "unpaired_electrons": 1, "carriers": "on or beside the defect", "lowest_of_the_charges_tried_at_fermi_levels": "below 0.47 eV", "formation_energy_in_r2scan_ev": 0.6, "correction_included_in_hse06_ev": 0.17, "bonds_of_the_added_Ba": "O at 2.55, O at 2.56, O at 2.60, O at 2.60, O at 2.63, O at 2.75 Å", "atoms_with_most_spin": [{"atom": "O26", "spin": 0.62, "from_the_added_atom_angstrom": 2.6, "bonds": "Ti at 1.92, Sr at 2.47, Ba at 2.56, Sr at 2.65 Å"}, {"atom": "O17", "spin": 0.33, "from_the_added_atom_angstrom": 4.7, "bonds": "Ti at 2.01, Ti at 2.03, Ti at 2.24, Ti at 2.33, Sr at 2.80 Å"}], "other_minima": [{"uncorrected_energy_over_this_in_hse06_ev": -0.48, "unpaired_electrons": 1, "carriers": "some trapped elsewhere in the film"}, {"uncorrected_energy_over_this_in_hse06_ev": -0.1, "unpaired_electrons": 1, "carriers": "some trapped elsewhere in the film"}], "unpaired_electrons_tried_in_either_method": [1], "starts": {"HSE06": 3, "r²SCAN": 9}, "largest_force_ev_per_angstrom": 0.037, "relaxed_positions_of_atoms_that_moved_over_0.15_angstrom": {"O17": [4.88, 7.69, 6.04], "O21": [6.52, 7.06, 8.09], "O26": [3.38, 9.19, 5.58], "O54": [4.04, 8.16, 8.5], "O55": [6.22, 9.65, 7.07], "Sr83": [6.91, 9.73, 9.41], "Ti86": [4.42, 9.27, 7.19]}}, {"charge": "0", "unpaired_electrons": 0, "lowest_of_the_charges_tried_at_fermi_levels": "above 0.47 eV and below 4.19 eV", "formation_energy_in_r2scan_ev": 0.43, "bonds_of_the_added_Ba": "O at 2.47, O at 2.56, O at 2.60, O at 2.63, O at 2.65, O at 2.81 Å", "unpaired_electrons_tried_in_either_method": [0], "starts": {"HSE06": 1, "r²SCAN": 9}, "largest_force_ev_per_angstrom": 0.032}, {"charge": "−1", "unpaired_electrons": 1, "carriers": "some trapped elsewhere in the film", "lowest_of_the_charges_tried_at_fermi_levels": "above 4.19 eV", "formation_energy_in_r2scan_ev": 3.98, "correction_included_in_hse06_ev": 0.02, "bonds_of_the_added_Ba": "O at 2.46, O at 2.57, O at 2.60, O at 2.61, O at 2.65, O at 2.79 Å", "atoms_with_most_spin": [{"atom": "Ti90", "spin": 0.82, "from_the_added_atom_angstrom": 7.0, "bonds": "O at 1.82, O at 2.05, O at 2.06, O at 2.11, O at 2.20, O at 2.28 Å"}], "other_minima": [{"uncorrected_energy_over_this_in_hse06_ev": 0.16, "unpaired_electrons": 1}], "unpaired_electrons_tried_in_either_method": [1], "starts": {"HSE06": 2, "r²SCAN": 11}, "largest_force_ev_per_angstrom": 0.022, "relaxed_positions_of_atoms_that_moved_over_0.15_angstrom": {"O8": [5.72, 4.74, 3.73], "O53": [5.09, 2.44, 10.56]}}]}